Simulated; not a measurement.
{"series": "on several surfaces: WF₆ dissociates at its bond to F", "what_changes": "the surface", "about": "These values are gathered from the members' own records, and the series may have further members that aren't given here. A pair of members is compared in the methods that have both. The methods disagree on it if two put it in opposite orders, each by more than any stated margin, and it's otherwise too close to tell if one is within that margin. Signs are counted likewise. A percentage is null where the mean size is within the margin. Agreement between methods doesn't show that they're right.", "quantities": [{"quantity": "the barrier from the lowest earlier minimum on the surface to the saddle, in eV", "methods_and_checks": [{"for": ["a free monolayer of h-BN", "bare Cu₂O(111)", "bare amorphous InGaZnO₄", "bare monoclinic ZrO₂(-111)", "bare α-Al₂O₃(0001)", "bare β-Si₃N₄(0001)"], "about": "Plane-wave PAW DFT on slabs in VASP 6.6.1, with no zero-point terms. A learned potential proposed the structures, r²SCAN+rVV10 converged them, and any other method is a single point on those. This sort of step missed our check against measurements. Against 2 measured activation energies of water's and methanol's sticking on Si(001), with zero-point terms added, r²SCAN+rVV10 was off by 0.45 eV on average (123% of their mean size), and too low in each. On the same structures the error was 0.27 eV (74%) in HSE06-D3(BJ), 0.33 eV (92%) in rev-vdW-DF2, 0.15 eV (40%) in RPBE. An apparent activation energy of sticking is only a rough measure of the saddle's energy from the gas. No precursor was checked. These checks, and any counts of repeated searches, are from calculations in our DFT code, another code. On our DFT code's structures for 81 cases, VASP's barriers and energies differed from that code's by a mean 0.016 eV in r²SCAN+rVV10 (1.4% of their mean size), by 0.009 eV or less in HSE06-D3(BJ) and RPBE (under 1%), and by 0.031 eV in rev-vdW-DF2 (3%). In the 38 quickest of 64 cases that were repeated whole, r²SCAN+rVV10's values differed by a median 0.013 eV (1%). But three of those searches ended with another path or site, and had values up to fourfold, or 1.5 eV, apart. RPBE has no dispersion term, so can put a state that dispersion binds, as it does a large adsorbed molecule, far too high. The methods' agreement is therefore also counted without it."}, {"for": ["bare α-quartz SiO₂(0001), closed by siloxane bridges"], "about": "Plane-wave PAW DFT on slabs in VASP 6.6.1, with no zero-point terms. A learned potential proposed the structures, r²SCAN+rVV10 converged them, and any other method is a single point on those. This sort of step missed our check against measurements. Against 2 measured activation energies of water's and methanol's sticking on Si(001), with zero-point terms added, r²SCAN+rVV10 was off by 0.45 eV on average (123% of their mean size), and too low in each. On the same structures the error was 0.27 eV (74%) in HSE06-D3(BJ), 0.33 eV (92%) in rev-vdW-DF2, 0.15 eV (40%) in RPBE. An apparent activation energy of sticking is only a rough measure of the saddle's energy from the gas. No precursor was checked. These checks, and any counts of repeated searches, are from calculations in our DFT code, another code. On our DFT code's structures for 81 cases, VASP's barriers and energies differed from that code's by a mean 0.016 eV in r²SCAN+rVV10 (1.4% of their mean size), by 0.009 eV or less in HSE06-D3(BJ) and RPBE (under 1%), and by 0.031 eV in rev-vdW-DF2 (3%). In the 38 quickest of 64 cases that were repeated whole, r²SCAN+rVV10's values differed by a median 0.013 eV (1%). But three of those searches ended with another path or site, and had values up to fourfold, or 1.5 eV, apart. RPBE has no dispersion term, so can put a state that dispersion binds, as it does a large adsorbed molecule, far too high. The methods' agreement is therefore also counted without it. A value “on a cluster” is a hybrid's on the slab, corrected to the named method on a cluster that is cut from it, and so isn't independent of that hybrid's."}], "members": [{"member": "a free monolayer of h-BN", "r²SCAN+rVV10": 2.86, "HSE06-D3(BJ)": 3.07, "rev-vdW-DF2": 2.74, "RPBE": 3.33}, {"member": "bare Cu₂O(111)", "note": "Its own record lists a doubt.", "r²SCAN+rVV10": 0.14, "HSE06-D3(BJ)": 0.3, "rev-vdW-DF2": 0.08, "RPBE": -0.05}, {"member": "bare amorphous InGaZnO₄", "note": "Other bonds changed too, so its value isn't this step's."}, {"member": "bare monoclinic ZrO₂(-111)", "note": "Its own record lists a doubt.", "r²SCAN+rVV10": 0.24, "HSE06-D3(BJ)": 0.23, "rev-vdW-DF2": 0.12, "RPBE": -0.05}, {"member": "bare α-Al₂O₃(0001)", "note": "Its own record lists a doubt.", "r²SCAN+rVV10": 0.05, "HSE06-D3(BJ)": 0.03, "rev-vdW-DF2": -0.03, "RPBE": -0.24}, {"member": "bare α-quartz SiO₂(0001), closed by siloxane bridges", "note": "Its own record lists a doubt.", "r²SCAN+rVV10": 2.54, "HSE06-D3(BJ)": 2.73, "rev-vdW-DF2": 2.57, "RPBE": 3.33, "ωB97M-V on a cluster": 2.64}, {"member": "bare β-Si₃N₄(0001)", "note": "No path was found."}], "agreement": {"margin": 0.03, "all methods but RPBE and ωB97M-V on a cluster": {"on_each_member's_sign": {"agree": 4, "disagree": 0, "too_close_to_tell": 1}, "on_each_pair's_order": {"agree": 9, "disagree": 1}}, "all methods": {"on_each_member's_sign": {"agree": 2, "disagree": 3}, "on_each_pair's_order": {"agree": 8, "disagree": 1, "too_close_to_tell": 1}}, "HSE06-D3(BJ) against r²SCAN+rVV10": {"on_each_member's_sign": {"agree": 4, "disagree": 0, "too_close_to_tell": 1}, "on_each_pair's_order": {"agree": 9, "disagree": 1}, "mean_difference": 0.106, "mean_absolute_difference_as_percent_of_the_mean_size": 10.1, "mean_absolute_difference_in_changes_between_members_as_percent_of_their_mean_size": 8.2}, "rev-vdW-DF2 against r²SCAN+rVV10": {"on_each_member's_sign": {"agree": 4, "disagree": 0, "too_close_to_tell": 1}, "on_each_pair's_order": {"agree": 10, "disagree": 0}, "mean_difference": -0.07, "mean_absolute_difference_as_percent_of_the_mean_size": 7.0, "mean_absolute_difference_in_changes_between_members_as_percent_of_their_mean_size": 4.5}, "RPBE against r²SCAN+rVV10": {"on_each_member's_sign": {"agree": 2, "disagree": 3}, "on_each_pair's_order": {"agree": 8, "disagree": 0, "too_close_to_tell": 2}, "mean_difference": 0.098, "mean_absolute_difference_as_percent_of_the_mean_size": 34.8, "mean_absolute_difference_in_changes_between_members_as_percent_of_their_mean_size": 36.4}}}, {"quantity": "the largest rise on the whole way from the reactants to the products, any desorption included, in eV", "methods_and_checks": [{"for": ["a free monolayer of h-BN", "bare Cu₂O(111)", "bare amorphous InGaZnO₄", "bare monoclinic ZrO₂(-111)", "bare α-Al₂O₃(0001)", "bare β-Si₃N₄(0001)"], "about": "Plane-wave PAW DFT on slabs in VASP 6.6.1, with no zero-point terms. A learned potential proposed the structures, r²SCAN+rVV10 converged them, and any other method is a single point on those. This sort of step missed our check against measurements. Against 2 measured activation energies of water's and methanol's sticking on Si(001), with zero-point terms added, r²SCAN+rVV10 was off by 0.45 eV on average (123% of their mean size), and too low in each. On the same structures the error was 0.27 eV (74%) in HSE06-D3(BJ), 0.33 eV (92%) in rev-vdW-DF2, 0.15 eV (40%) in RPBE. An apparent activation energy of sticking is only a rough measure of the saddle's energy from the gas. No precursor was checked. These checks, and any counts of repeated searches, are from calculations in our DFT code, another code. On our DFT code's structures for 81 cases, VASP's barriers and energies differed from that code's by a mean 0.016 eV in r²SCAN+rVV10 (1.4% of their mean size), by 0.009 eV or less in HSE06-D3(BJ) and RPBE (under 1%), and by 0.031 eV in rev-vdW-DF2 (3%). In the 38 quickest of 64 cases that were repeated whole, r²SCAN+rVV10's values differed by a median 0.013 eV (1%). But three of those searches ended with another path or site, and had values up to fourfold, or 1.5 eV, apart. RPBE has no dispersion term, so can put a state that dispersion binds, as it does a large adsorbed molecule, far too high. The methods' agreement is therefore also counted without it."}, {"for": ["bare α-quartz SiO₂(0001), closed by siloxane bridges"], "about": "Plane-wave PAW DFT on slabs in VASP 6.6.1, with no zero-point terms. A learned potential proposed the structures, r²SCAN+rVV10 converged them, and any other method is a single point on those. This sort of step missed our check against measurements. Against 2 measured activation energies of water's and methanol's sticking on Si(001), with zero-point terms added, r²SCAN+rVV10 was off by 0.45 eV on average (123% of their mean size), and too low in each. On the same structures the error was 0.27 eV (74%) in HSE06-D3(BJ), 0.33 eV (92%) in rev-vdW-DF2, 0.15 eV (40%) in RPBE. An apparent activation energy of sticking is only a rough measure of the saddle's energy from the gas. No precursor was checked. These checks, and any counts of repeated searches, are from calculations in our DFT code, another code. On our DFT code's structures for 81 cases, VASP's barriers and energies differed from that code's by a mean 0.016 eV in r²SCAN+rVV10 (1.4% of their mean size), by 0.009 eV or less in HSE06-D3(BJ) and RPBE (under 1%), and by 0.031 eV in rev-vdW-DF2 (3%). In the 38 quickest of 64 cases that were repeated whole, r²SCAN+rVV10's values differed by a median 0.013 eV (1%). But three of those searches ended with another path or site, and had values up to fourfold, or 1.5 eV, apart. RPBE has no dispersion term, so can put a state that dispersion binds, as it does a large adsorbed molecule, far too high. The methods' agreement is therefore also counted without it. A value “on a cluster” is a hybrid's on the slab, corrected to the named method on a cluster that is cut from it, and so isn't independent of that hybrid's."}], "members": [{"member": "a free monolayer of h-BN", "r²SCAN+rVV10": 2.86, "HSE06-D3(BJ)": 3.07, "rev-vdW-DF2": 2.74, "RPBE": 3.54}, {"member": "bare Cu₂O(111)", "note": "Its own record lists a doubt.", "r²SCAN+rVV10": 0.14, "HSE06-D3(BJ)": 0.3, "rev-vdW-DF2": 0.08, "RPBE": 0.24}, {"member": "bare amorphous InGaZnO₄", "note": "Other bonds changed too, so its value isn't this step's."}, {"member": "bare monoclinic ZrO₂(-111)", "note": "Its own record lists a doubt.", "r²SCAN+rVV10": 0.24, "HSE06-D3(BJ)": 0.23, "rev-vdW-DF2": 0.12, "RPBE": 0.01}, {"member": "bare α-Al₂O₃(0001)", "note": "Its own record lists a doubt.", "r²SCAN+rVV10": 0.05, "HSE06-D3(BJ)": 0.03, "rev-vdW-DF2": 0.0, "RPBE": 0.0}, {"member": "bare α-quartz SiO₂(0001), closed by siloxane bridges", "note": "Its own record lists a doubt.", "r²SCAN+rVV10": 2.54, "HSE06-D3(BJ)": 2.73, "rev-vdW-DF2": 2.57, "RPBE": 3.49, "ωB97M-V on a cluster": 2.64}, {"member": "bare β-Si₃N₄(0001)", "note": "No path was found."}], "agreement": {"margin": 0.03, "all methods but RPBE and ωB97M-V on a cluster": {"on_each_member's_sign": {"agree": 4, "disagree": 0, "too_close_to_tell": 1}, "on_each_pair's_order": {"agree": 9, "disagree": 1}}, "all methods": {"on_each_member's_sign": {"agree": 3, "disagree": 0, "too_close_to_tell": 2}, "on_each_pair's_order": {"agree": 8, "disagree": 1, "too_close_to_tell": 1}}, "HSE06-D3(BJ) against r²SCAN+rVV10": {"on_each_member's_sign": {"agree": 4, "disagree": 0, "too_close_to_tell": 1}, "on_each_pair's_order": {"agree": 9, "disagree": 1}, "mean_difference": 0.106, "mean_absolute_difference_as_percent_of_the_mean_size": 10.1, "mean_absolute_difference_in_changes_between_members_as_percent_of_their_mean_size": 8.2}, "rev-vdW-DF2 against r²SCAN+rVV10": {"on_each_member's_sign": {"agree": 4, "disagree": 0, "too_close_to_tell": 1}, "on_each_pair's_order": {"agree": 10, "disagree": 0}, "mean_difference": -0.064, "mean_absolute_difference_as_percent_of_the_mean_size": 6.5, "mean_absolute_difference_in_changes_between_members_as_percent_of_their_mean_size": 4.6}, "RPBE against r²SCAN+rVV10": {"on_each_member's_sign": {"agree": 3, "disagree": 0, "too_close_to_tell": 2}, "on_each_pair's_order": {"agree": 8, "disagree": 1, "too_close_to_tell": 1}, "mean_difference": 0.29, "mean_absolute_difference_as_percent_of_the_mean_size": 34.5, "mean_absolute_difference_in_changes_between_members_as_percent_of_their_mean_size": 38.5}}}, {"quantity": "the saddle's energy from the gas, in eV", "methods_and_checks": [{"for": ["a free monolayer of h-BN", "bare Cu₂O(111)", "bare amorphous InGaZnO₄", "bare monoclinic ZrO₂(-111)", "bare α-Al₂O₃(0001)", "bare β-Si₃N₄(0001)"], "about": "Plane-wave PAW DFT on slabs in VASP 6.6.1, with no zero-point terms. A learned potential proposed the structures, r²SCAN+rVV10 converged them, and any other method is a single point on those. This sort of step missed our check against measurements. Against 2 measured activation energies of water's and methanol's sticking on Si(001), with zero-point terms added, r²SCAN+rVV10 was off by 0.45 eV on average (123% of their mean size), and too low in each. On the same structures the error was 0.27 eV (74%) in HSE06-D3(BJ), 0.33 eV (92%) in rev-vdW-DF2, 0.15 eV (40%) in RPBE. An apparent activation energy of sticking is only a rough measure of the saddle's energy from the gas. No precursor was checked. These checks, and any counts of repeated searches, are from calculations in our DFT code, another code. On our DFT code's structures for 81 cases, VASP's barriers and energies differed from that code's by a mean 0.016 eV in r²SCAN+rVV10 (1.4% of their mean size), by 0.009 eV or less in HSE06-D3(BJ) and RPBE (under 1%), and by 0.031 eV in rev-vdW-DF2 (3%). In the 38 quickest of 64 cases that were repeated whole, r²SCAN+rVV10's values differed by a median 0.013 eV (1%). But three of those searches ended with another path or site, and had values up to fourfold, or 1.5 eV, apart. RPBE has no dispersion term, so can put a state that dispersion binds, as it does a large adsorbed molecule, far too high. The methods' agreement is therefore also counted without it."}, {"for": ["bare α-quartz SiO₂(0001), closed by siloxane bridges"], "about": "Plane-wave PAW DFT on slabs in VASP 6.6.1, with no zero-point terms. A learned potential proposed the structures, r²SCAN+rVV10 converged them, and any other method is a single point on those. This sort of step missed our check against measurements. Against 2 measured activation energies of water's and methanol's sticking on Si(001), with zero-point terms added, r²SCAN+rVV10 was off by 0.45 eV on average (123% of their mean size), and too low in each. On the same structures the error was 0.27 eV (74%) in HSE06-D3(BJ), 0.33 eV (92%) in rev-vdW-DF2, 0.15 eV (40%) in RPBE. An apparent activation energy of sticking is only a rough measure of the saddle's energy from the gas. No precursor was checked. These checks, and any counts of repeated searches, are from calculations in our DFT code, another code. On our DFT code's structures for 81 cases, VASP's barriers and energies differed from that code's by a mean 0.016 eV in r²SCAN+rVV10 (1.4% of their mean size), by 0.009 eV or less in HSE06-D3(BJ) and RPBE (under 1%), and by 0.031 eV in rev-vdW-DF2 (3%). In the 38 quickest of 64 cases that were repeated whole, r²SCAN+rVV10's values differed by a median 0.013 eV (1%). But three of those searches ended with another path or site, and had values up to fourfold, or 1.5 eV, apart. RPBE has no dispersion term, so can put a state that dispersion binds, as it does a large adsorbed molecule, far too high. The methods' agreement is therefore also counted without it. A value “on a cluster” is a hybrid's on the slab, corrected to the named method on a cluster that is cut from it, and so isn't independent of that hybrid's."}], "members": [{"member": "a free monolayer of h-BN", "r²SCAN+rVV10": 2.59, "HSE06-D3(BJ)": 2.78, "rev-vdW-DF2": 2.53, "RPBE": 3.54}, {"member": "bare Cu₂O(111)", "note": "Its own record lists a doubt.", "r²SCAN+rVV10": -1.25, "HSE06-D3(BJ)": -1.06, "rev-vdW-DF2": -0.83, "RPBE": 0.18}, {"member": "bare amorphous InGaZnO₄", "note": "Its own record lists a doubt. It lies at whichever site of one amorphous patch its own search chose, so a difference from another member can be that of their sites.", "r²SCAN+rVV10": -2.25, "HSE06-D3(BJ)": -2.28, "rev-vdW-DF2": -1.73, "RPBE": -0.98}, {"member": "bare monoclinic ZrO₂(-111)", "note": "Its own record lists a doubt.", "r²SCAN+rVV10": -2.36, "HSE06-D3(BJ)": -2.43, "rev-vdW-DF2": -1.94, "RPBE": -0.67}, {"member": "bare α-Al₂O₃(0001)", "note": "Its own record lists a doubt.", "r²SCAN+rVV10": -2.09, "HSE06-D3(BJ)": -1.94, "rev-vdW-DF2": -1.87, "RPBE": -1.08}, {"member": "bare α-quartz SiO₂(0001), closed by siloxane bridges", "note": "Its own record lists a doubt.", "r²SCAN+rVV10": 2.26, "HSE06-D3(BJ)": 2.4, "rev-vdW-DF2": 2.36, "RPBE": 3.49, "ωB97M-V on a cluster": 2.31}, {"member": "bare β-Si₃N₄(0001)", "note": "No path was found."}], "agreement": {"margin": 0.03, "all methods but RPBE and ωB97M-V on a cluster": {"on_each_member's_sign": {"agree": 6, "disagree": 0}, "on_each_pair's_order": {"agree": 14, "disagree": 1}}, "all methods": {"on_each_member's_sign": {"agree": 5, "disagree": 1}, "on_each_pair's_order": {"agree": 12, "disagree": 3}}, "HSE06-D3(BJ) against r²SCAN+rVV10": {"on_each_member's_sign": {"agree": 6, "disagree": 0}, "on_each_pair's_order": {"agree": 15, "disagree": 0}, "mean_difference": 0.095, "mean_absolute_difference_as_percent_of_the_mean_size": 6.0, "mean_absolute_difference_in_changes_between_members_as_percent_of_their_mean_size": 5.0}, "rev-vdW-DF2 against r²SCAN+rVV10": {"on_each_member's_sign": {"agree": 6, "disagree": 0}, "on_each_pair's_order": {"agree": 14, "disagree": 1}, "mean_difference": 0.27, "mean_absolute_difference_as_percent_of_the_mean_size": 13.6, "mean_absolute_difference_in_changes_between_members_as_percent_of_their_mean_size": 10.4}, "RPBE against r²SCAN+rVV10": {"on_each_member's_sign": {"agree": 5, "disagree": 1}, "on_each_pair's_order": {"agree": 12, "disagree": 3}, "mean_difference": 1.26, "mean_absolute_difference_as_percent_of_the_mean_size": 59.2, "mean_absolute_difference_in_changes_between_members_as_percent_of_their_mean_size": 12.8}}}, {"quantity": "the adsorption energy, in eV", "methods_and_checks": [{"for": ["a free monolayer of h-BN", "bare Cu₂O(111)", "bare monoclinic ZrO₂(-111)", "bare α-Al₂O₃(0001)", "bare β-Si₃N₄(0001)"], "about": "Plane-wave PAW DFT on slabs in VASP 6.6.1, with no zero-point terms. A learned potential proposed the structures, r²SCAN+rVV10 converged them, and any other method is a single point on those. This sort of step missed our check against measurements. Against 2 measured activation energies of water's and methanol's sticking on Si(001), with zero-point terms added, r²SCAN+rVV10 was off by 0.45 eV on average (123% of their mean size), and too low in each. On the same structures the error was 0.27 eV (74%) in HSE06-D3(BJ), 0.33 eV (92%) in rev-vdW-DF2, 0.15 eV (40%) in RPBE. An apparent activation energy of sticking is only a rough measure of the saddle's energy from the gas. No precursor was checked. These checks, and any counts of repeated searches, are from calculations in our DFT code, another code. On our DFT code's structures for 81 cases, VASP's barriers and energies differed from that code's by a mean 0.016 eV in r²SCAN+rVV10 (1.4% of their mean size), by 0.009 eV or less in HSE06-D3(BJ) and RPBE (under 1%), and by 0.031 eV in rev-vdW-DF2 (3%). In the 38 quickest of 64 cases that were repeated whole, r²SCAN+rVV10's values differed by a median 0.013 eV (1%). But three of those searches ended with another path or site, and had values up to fourfold, or 1.5 eV, apart. RPBE has no dispersion term, so can put a state that dispersion binds, as it does a large adsorbed molecule, far too high. The methods' agreement is therefore also counted without it."}, {"for": ["bare α-quartz SiO₂(0001), closed by siloxane bridges"], "about": "Plane-wave PAW DFT on slabs in VASP 6.6.1, with no zero-point terms. A learned potential proposed the structures, r²SCAN+rVV10 converged them, and any other method is a single point on those. This sort of step missed our check against measurements. Against 2 measured activation energies of water's and methanol's sticking on Si(001), with zero-point terms added, r²SCAN+rVV10 was off by 0.45 eV on average (123% of their mean size), and too low in each. On the same structures the error was 0.27 eV (74%) in HSE06-D3(BJ), 0.33 eV (92%) in rev-vdW-DF2, 0.15 eV (40%) in RPBE. An apparent activation energy of sticking is only a rough measure of the saddle's energy from the gas. No precursor was checked. These checks, and any counts of repeated searches, are from calculations in our DFT code, another code. On our DFT code's structures for 81 cases, VASP's barriers and energies differed from that code's by a mean 0.016 eV in r²SCAN+rVV10 (1.4% of their mean size), by 0.009 eV or less in HSE06-D3(BJ) and RPBE (under 1%), and by 0.031 eV in rev-vdW-DF2 (3%). In the 38 quickest of 64 cases that were repeated whole, r²SCAN+rVV10's values differed by a median 0.013 eV (1%). But three of those searches ended with another path or site, and had values up to fourfold, or 1.5 eV, apart. RPBE has no dispersion term, so can put a state that dispersion binds, as it does a large adsorbed molecule, far too high. The methods' agreement is therefore also counted without it. A value “on a cluster” is a hybrid's on the slab, corrected to the named method on a cluster that is cut from it, and so isn't independent of that hybrid's."}], "members": [{"member": "a free monolayer of h-BN", "r²SCAN+rVV10": -0.27, "HSE06-D3(BJ)": -0.28, "rev-vdW-DF2": -0.21, "RPBE": 0.21}, {"member": "bare Cu₂O(111)", "note": "Its own record lists a doubt. In its adsorbed state a bond of the surface's own has already changed.", "r²SCAN+rVV10": -1.39, "HSE06-D3(BJ)": -1.36, "rev-vdW-DF2": -0.91, "RPBE": 0.24}, {"member": "bare monoclinic ZrO₂(-111)", "note": "Its own record lists a doubt.", "r²SCAN+rVV10": -2.6, "HSE06-D3(BJ)": -2.65, "rev-vdW-DF2": -2.06, "RPBE": -0.62}, {"member": "bare α-Al₂O₃(0001)", "note": "Its own record lists a doubt. In its adsorbed state a bond of the surface's own has already changed.", "r²SCAN+rVV10": -2.14, "HSE06-D3(BJ)": -1.96, "rev-vdW-DF2": -1.84, "RPBE": -0.84}, {"member": "bare α-quartz SiO₂(0001), closed by siloxane bridges", "note": "Its own record lists a doubt.", "r²SCAN+rVV10": -0.27, "HSE06-D3(BJ)": -0.33, "rev-vdW-DF2": -0.21, "RPBE": 0.16, "ωB97M-V on a cluster": -0.33}, {"member": "bare β-Si₃N₄(0001)", "note": "Its own record lists a doubt.", "r²SCAN+rVV10": -1.11, "HSE06-D3(BJ)": -0.92, "rev-vdW-DF2": -0.9, "RPBE": -0.16}], "agreement": {"margin": 0.03, "all methods but RPBE and ωB97M-V on a cluster": {"on_each_member's_sign": {"agree": 6, "disagree": 0}, "on_each_pair's_order": {"agree": 13, "disagree": 0, "too_close_to_tell": 2}}, "all methods": {"on_each_member's_sign": {"agree": 3, "disagree": 3}, "on_each_pair's_order": {"agree": 10, "disagree": 3, "too_close_to_tell": 2}}, "HSE06-D3(BJ) against r²SCAN+rVV10": {"on_each_member's_sign": {"agree": 6, "disagree": 0}, "on_each_pair's_order": {"agree": 14, "disagree": 0, "too_close_to_tell": 1}, "mean_difference": 0.0467, "mean_absolute_difference_as_percent_of_the_mean_size": 6.7, "mean_absolute_difference_in_changes_between_members_as_percent_of_their_mean_size": 11.3}, "rev-vdW-DF2 against r²SCAN+rVV10": {"on_each_member's_sign": {"agree": 6, "disagree": 0}, "on_each_pair's_order": {"agree": 13, "disagree": 0, "too_close_to_tell": 2}, "mean_difference": 0.275, "mean_absolute_difference_as_percent_of_the_mean_size": 21.2, "mean_absolute_difference_in_changes_between_members_as_percent_of_their_mean_size": 21.4}, "RPBE against r²SCAN+rVV10": {"on_each_member's_sign": {"agree": 3, "disagree": 3}, "on_each_pair's_order": {"agree": 10, "disagree": 3, "too_close_to_tell": 2}, "mean_difference": 1.13, "mean_absolute_difference_as_percent_of_the_mean_size": 87.0, "mean_absolute_difference_in_changes_between_members_as_percent_of_their_mean_size": 65.8}}}, {"quantity": "the reaction energy, in eV", "methods_and_checks": [{"for": ["a free monolayer of h-BN", "bare Cu₂O(111)", "bare amorphous InGaZnO₄", "bare monoclinic ZrO₂(-111)", "bare α-Al₂O₃(0001)", "bare β-Si₃N₄(0001)"], "about": "Plane-wave PAW DFT on slabs in VASP 6.6.1, with no zero-point terms. A learned potential proposed the structures, r²SCAN+rVV10 converged them, and any other method is a single point on those. This sort of step missed our check against measurements. Against 2 measured activation energies of water's and methanol's sticking on Si(001), with zero-point terms added, r²SCAN+rVV10 was off by 0.45 eV on average (123% of their mean size), and too low in each. On the same structures the error was 0.27 eV (74%) in HSE06-D3(BJ), 0.33 eV (92%) in rev-vdW-DF2, 0.15 eV (40%) in RPBE. An apparent activation energy of sticking is only a rough measure of the saddle's energy from the gas. No precursor was checked. These checks, and any counts of repeated searches, are from calculations in our DFT code, another code. On our DFT code's structures for 81 cases, VASP's barriers and energies differed from that code's by a mean 0.016 eV in r²SCAN+rVV10 (1.4% of their mean size), by 0.009 eV or less in HSE06-D3(BJ) and RPBE (under 1%), and by 0.031 eV in rev-vdW-DF2 (3%). In the 38 quickest of 64 cases that were repeated whole, r²SCAN+rVV10's values differed by a median 0.013 eV (1%). But three of those searches ended with another path or site, and had values up to fourfold, or 1.5 eV, apart. RPBE has no dispersion term, so can put a state that dispersion binds, as it does a large adsorbed molecule, far too high. The methods' agreement is therefore also counted without it."}, {"for": ["bare α-quartz SiO₂(0001), closed by siloxane bridges"], "about": "Plane-wave PAW DFT on slabs in VASP 6.6.1, with no zero-point terms. A learned potential proposed the structures, r²SCAN+rVV10 converged them, and any other method is a single point on those. This sort of step missed our check against measurements. Against 2 measured activation energies of water's and methanol's sticking on Si(001), with zero-point terms added, r²SCAN+rVV10 was off by 0.45 eV on average (123% of their mean size), and too low in each. On the same structures the error was 0.27 eV (74%) in HSE06-D3(BJ), 0.33 eV (92%) in rev-vdW-DF2, 0.15 eV (40%) in RPBE. An apparent activation energy of sticking is only a rough measure of the saddle's energy from the gas. No precursor was checked. These checks, and any counts of repeated searches, are from calculations in our DFT code, another code. On our DFT code's structures for 81 cases, VASP's barriers and energies differed from that code's by a mean 0.016 eV in r²SCAN+rVV10 (1.4% of their mean size), by 0.009 eV or less in HSE06-D3(BJ) and RPBE (under 1%), and by 0.031 eV in rev-vdW-DF2 (3%). In the 38 quickest of 64 cases that were repeated whole, r²SCAN+rVV10's values differed by a median 0.013 eV (1%). But three of those searches ended with another path or site, and had values up to fourfold, or 1.5 eV, apart. RPBE has no dispersion term, so can put a state that dispersion binds, as it does a large adsorbed molecule, far too high. The methods' agreement is therefore also counted without it. A value “on a cluster” is a hybrid's on the slab, corrected to the named method on a cluster that is cut from it, and so isn't independent of that hybrid's."}], "members": [{"member": "a free monolayer of h-BN", "r²SCAN+rVV10": 2.58, "HSE06-D3(BJ)": 2.75, "rev-vdW-DF2": 2.51, "RPBE": 3.49}, {"member": "bare Cu₂O(111)", "note": "Its own record says why its value may be off, so it's left out here."}, {"member": "bare amorphous InGaZnO₄", "note": "Its own record lists a doubt. It lies at whichever site of one amorphous patch its own search chose, so a difference from another member can be that of their sites.", "r²SCAN+rVV10": -2.74, "HSE06-D3(BJ)": -2.8, "rev-vdW-DF2": -2.2, "RPBE": -1.44}, {"member": "bare monoclinic ZrO₂(-111)", "note": "Its own record lists a doubt.", "r²SCAN+rVV10": -3.19, "HSE06-D3(BJ)": -3.32, "rev-vdW-DF2": -2.63, "RPBE": -1.27}, {"member": "bare α-Al₂O₃(0001)", "note": "Its own record lists a doubt. In RPBE another of its products lies lower.", "r²SCAN+rVV10": -3.53, "HSE06-D3(BJ)": -3.27, "rev-vdW-DF2": -3.13, "RPBE": -1.61}, {"member": "bare α-quartz SiO₂(0001), closed by siloxane bridges", "note": "Its own record says why its value may be off, so it's left out here."}, {"member": "bare β-Si₃N₄(0001)", "note": "Other bonds changed too, so its value isn't this step's."}], "agreement": {"margin": 0.03, "all methods but RPBE": {"on_each_member's_sign": {"agree": 4, "disagree": 0}, "on_each_pair's_order": {"agree": 5, "disagree": 1}}, "all methods": {"on_each_member's_sign": {"agree": 4, "disagree": 0}, "on_each_pair's_order": {"agree": 4, "disagree": 2}}, "HSE06-D3(BJ) against r²SCAN+rVV10": {"on_each_member's_sign": {"agree": 4, "disagree": 0}, "on_each_pair's_order": {"agree": 5, "disagree": 1}, "mean_difference": 0.06, "mean_absolute_difference_as_percent_of_the_mean_size": 5.1, "mean_absolute_difference_in_changes_between_members_as_percent_of_their_mean_size": 7.5}, "rev-vdW-DF2 against r²SCAN+rVV10": {"on_each_member's_sign": {"agree": 4, "disagree": 0}, "on_each_pair's_order": {"agree": 6, "disagree": 0}, "mean_difference": 0.357, "mean_absolute_difference_as_percent_of_the_mean_size": 13.0, "mean_absolute_difference_in_changes_between_members_as_percent_of_their_mean_size": 10.8}, "RPBE against r²SCAN+rVV10": {"on_each_member's_sign": {"agree": 4, "disagree": 0}, "on_each_pair's_order": {"agree": 5, "disagree": 1}, "mean_difference": 1.51, "mean_absolute_difference_as_percent_of_the_mean_size": 50.2, "mean_absolute_difference_in_changes_between_members_as_percent_of_their_mean_size": 19.4}}}]}